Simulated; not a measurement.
{"formula": "Rb2WCl4F2", "space_group": "C2/m", "property": "refractive index and optical absorption", "method": {"name": "r²SCAN+U+rVV10 by independent particles, moved to HSE06's gap, without excitons, local fields, phonons or spin–orbit coupling", "program": "dft", "known_error": "We have no test on magnets, and in our tests on 54 other crystals with direct gaps over 1.2 eV, it missed the refractive index measured below the gap by 3% on average."}, "notes": ["In a magnet one shift for all transitions is crude, and those within an ion's own shell, which colour many such crystals, are missing. If p, d or f levels of W form a band edge, spin–orbit coupling mixes them, which can brighten a weak or forbidden transition, though not one that parity forbids, and can shrink the spread between polarisations.", "Spin–orbit coupling, which is left out, may change the gap and this spectrum.", "The onsets share the error of HSE06's gap. In our one test on a magnet of a 4d or 5d metal HSE06's gap was about 2 eV wider than the measured one, and in 44 magnetic insulators of 3d metals it missed by 0.7 eV on average.", "The remaining notes are on the crystal's structure and ground state.", "The magnetic orders were compared without spin–orbit coupling, which is strong on W, and can change which is lowest.", "r²SCAN+U+rVV10 can choose the wrong magnetic order, or give one to a crystal that really has none."], "caution": "Some of these results are doubtful; see the notes after them.", "structure": {"cell": {"a": 11.199, "b": 6.986, "c": 5.584, "beta": 101}, "sites": [["Rb", "4i", 0.3337, 0, 0.6771], ["W", "2a", 0, 0, 0], ["Cl", "8j", 0.0976, 0.2454, 0.8016], ["F", "4i", 0.1388, 0, 0.2683]], "relaxed_in": "r²SCAN+U+rVV10 (U = 3 eV on W)", "starting_structure": "a calculated one from the Alexandria database"}, "values": {"refractive_index_at_long_wavelengths": 1.79, "electronic_permittivity": 3.2, "refractive_index_at_589_nm": 1.83, "refractive_index_at_589_nm_by_polarisation": {"at 49° from a": 1.73, "at 39° from c": 1.86, "nearly perpendicular to the ac plane": 1.9}, "birefringence_at_long_wavelengths": 0.143, "birefringence_at_589_nm": 0.172, "abbe_number": null, "onset_of_direct_absorption_at_1_per_μm_eV": 3.49, "onset_above_band_gap_eV": 1.71, "onset_of_direct_absorption_at_10_per_μm_eV": 4.87, "direct_absorption_at_589_nm_per_μm": 0, "efficiency_of_an_ideal_solar_cell_0.5_μm_thick_by_direct_absorption_percent": 2.4}, "ground_state": {"method": "r²SCAN+U+rVV10", "program": "dft", "energy_above_hull_meV_per_atom": 6, "magnetic_order": "antiferromagnetic"}, "notes_on_the_results": {"notes": ["Every transition is moved down by 0.22 eV, which makes the least direct gap 1.86 eV, as in HSE06. The band gap in HSE06 is 1.78 eV, and without phonons nothing is absorbed between the two.", "The transition across r²SCAN+U+rVV10's least direct gap is forbidden or nearly so: its Kane energy 2|p|²/m is under 0.01 eV. No transition at that point up to 3.0 eV higher has a mean Kane energy of 1 eV.", "Direct absorption that is under 1 per μm, but can still matter in a thick piece, begins at the least direct gap of 1.86 eV.", "Some polarisation reaches 1 per μm at 1.86 eV, but from 1.93 to 2.82 eV none does, and only at 3.74 eV do they all. The first polarisation lies at 35° from a and the last at 40° from a, 49° apart. In between, the strongest absorption falls back to 0.00 per μm, at 2.08 eV.", "Up to 9 eV, the mean ε₂, smoothed by 0.1 eV, has peaks of 0.57 at 3.8 eV, 1.5 at 5.0 eV, 3.1 at 7.0 eV and 2.7 at 8.1 eV.", "The mean index rises by 0.0262 from 656 to 486 nm, for an Abbe number of 31.6, which doesn't count, since the crystal absorbs at or near those wavelengths.", "The mean indices, the absorption, its onsets and the efficiency are from n and k averaged over the three principal polarisations, whose permittivities are the eigenvalues of the complex tensor. The electronic permittivity is the mean of those eigenvalues in the static limit, and so needn't be the mean index squared.", "Sunlight (AM1.5G) offers 20.2 mA/cm² above the band gap of 1.78 eV, of which a film 500 nm thick on a mirror, with no reflection at its front, absorbs 1.8 by direct transitions. With only the radiative loss of a perfect absorber with that gap, a film's efficiency would be 2.4%.", "A weaker band lies below the main absorption, and the onset at 1 per μm may be either's.", "The remaining notes are on the crystal's structure and ground state.", "The gap in r²SCAN+U+rVV10 may be too narrow, but a U on Mo or W can also open a gap in a crystal that is really a metal."]}, "run_times": {"this_property": ["HSE06 single point with band energies, 2 runs (18 atoms, 18 k-points, bands at 6 k-points, spin-polarised): 31 to 36 s each on 16 vCPUs (AMD EPYC).", "PBEsol+U single point, 2 runs (18 atoms, 12 k-points, spin-polarised): 11 to 16 s each on 4 vCPUs (Intel Xeon).", "PBEsol+U search for the lowest filling of the orbitals (18 atoms, 12 k-points, spin-polarised, light settings): 4.3 min on 4 vCPUs (Intel Xeon).", "r²SCAN+U+rVV10 single point with independent-particle optics (18 atoms, 96 k-points, 24-point k-mesh for the optics, 163 bands, k·p interpolation between the k-points, spin-polarised): 49 s on 16 vCPUs (AMD EPYC).", "r²SCAN+U+rVV10 single point with independent-particle optics (18 atoms, 96 k-points, 1 k-point for the optics, 41 empty bands, spin-polarised): 93 s on 16 vCPUs (Intel Xeon).", "Together these used 75 vCPU-minutes."]}}